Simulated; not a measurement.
{"formula": "RbLaGe(CN2)4", "space_group": "I-4", "property": "Bader charges", "method": {"name": "r²SCAN, with Bader's analysis of the density", "program": "our DFT code", "known_error": "In our tests on over 100 crystals, our DFT code's and VASP's mean charges of an element differed by 0.01 e in the median, and by about 0.3 e at most, in perchlorates, where our DFT code's match a calculation with all the electrons."}, "notes": ["Sites are numbered by element in the order of the structure's list, and are given only where an element's atoms differ by 0.05 e or more.", "A Bader charge is not an oxidation state: in a salt it's usually smaller, and in an alloy it also counts how the atoms share the space.", "Our own script averages the atoms' charges, and gives any maximum of the density on a bond between two like atoms of a non-metal or metalloid to those atoms.", "The remaining notes are on the crystal's structure and ground state.", "The gap in r²SCAN is typically 20 to 30% too narrow, by our tests."], "values": {"mean_charges_e": {"Rb": 0.91, "La": 2.25, "Ge": 2.21, "C": 1.76, "N": -1.55}, "charges_of_unlike_sites_e": {"N1": -1.59, "N2": -1.52}, "mean_basin_volumes_Å3": {"Rb": 29.2, "La": 18.6, "Ge": 9.0, "C": 7.3, "N": 19.3}}, "structure": {"cell": {"a": 8.522, "c": 6.993}, "sites": [["Rb", "2a", 0, 0, 0], ["La", "2c", 0, 0.5, 0.25], ["Ge", "2d", 0, 0.5, 0.75], ["C", "8g", 0.1936, 0.2743, 0.6251], ["N", "8g", 0.0947, 0.6326, 0.9198], ["N", "8g", 0.1531, 0.7452, 0.3386]], "relaxed_in": "r²SCAN", "starting_structure": "a calculated one from the Open Quantum Materials Database"}, "ground_state": {"method": "r²SCAN", "program": "our DFT code", "energy_above_hull_meV_per_atom": 32, "magnetic_order": "none"}, "notes_on_the_results": {"notes": ["The basins leave out 5% of the cell, where the density is under 0.001 electrons per bohr³."]}, "run_times": {"this_property": ["Our DFT code, r²SCAN single point with Bader charges (15 atoms, 144 k-points): 36 s on 4 vCPUs (Intel Xeon)."]}}